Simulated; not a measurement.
{"formula": "Mo3P", "space_group": "I-42m", "property": "surface energy and work function", "of": {"face": "(1 0 1)", "terminations": ["2 P, with Mo at 0.14 Å beneath it as cut", "Mo, with Mo at 0.49 Å and Mo at 0.61 Å beneath it as cut"]}, "method": {"name": "r²SCAN on a slab", "program": "dft", "known_error": "In our r²SCAN tests, work functions were 0.2 eV too low on average and up to 0.7 (37 faces of 16 crystals), and five elements' mean surface energies within 21% of measurement; compounds' are untested."}, "notes": ["The surface stress is rough: in our test on one face of a metal, it went from 0.8 to 1.9 N/m with the mesh and the thickness.", "The cut breaks 39.3 Mo–Mo (2.76 to 3.18 Å) and 26.2 Mo–P (2.44 to 2.51 Å) bonds per nm², for the two new faces together.", "The slab's two sides differ, so its energy and stress are their means, and any pair of numbers is in the order of the terminations.", "The slab is bare and stoichiometric. A learned potential (PET-OMat) chose its cut and starting positions, from which r²SCAN relaxed it, with its middle held. A reconstruction may have been missed, and no other thickness was tried."], "structure": {"cell": {"a": 9.799, "c": 4.817}, "sites": [["Mo", "8f", 0.355, 0, 0], ["Mo", "8i", 0.0923, 0.0923, 0.2334], ["Mo", "8i", 0.2012, 0.2012, 0.7334], ["P", "8g", 0.2915, 0, 0.5]], "relaxed_in": "r²SCAN", "starting_structure": "a measured one from the Crystallography Open Database", "slab": {"atoms": 48, "thickness_A": 13.0, "surface_cell": {"a": 7.34, "b": 7.34, "gamma": 83.8}}}, "values": {"mean_surface_energy_J_per_m2": 2.55, "work_function_eV": [4.6, 4.08], "mean_tensile_surface_stress_averaged_over_directions_N_per_m": 2.5, "outer_atoms_move_out_from_slab_middle_A": [{"P": {"least": -0.26, "greatest": 0.0}}, {"Mo": -0.32}]}, "ground_state": {"method": "r²SCAN", "program": "dft", "energy_above_hull_meV_per_atom": 0, "magnetic_order": "none"}, "notes_on_the_results": {"notes": ["Another cut of this face gives 2.52 J/m²."]}, "run_times": {"this_property": ["The learned potential PET-OMat, first guess at the structure, which DFT may not use (16 atoms): 8 s on 4 vCPUs (AMD EPYC).", "The learned potential PET-OMat, screening and relaxations of candidate slabs, 3 runs (at most 112 atoms): from 2.3 min (1 face) to 3.4 min (13 faces) on 16 vCPUs (AMD EPYC), summing to 8.4 min.", "r²SCAN relaxation in a fixed cell, 4 runs (cell with vacuum): from 48 s (32 atoms, 64 k-points, 6 steps) to 5.4 min (96 atoms, 16 k-points, 9 steps) on 16 vCPUs (AMD EPYC), summing to 9.3 min.", "r²SCAN single point, 8 runs: from 35 s (16 atoms, 960 k-points) to 3.2 min (96 atoms, 30 k-points, cell with vacuum) on 16 vCPUs (AMD EPYC), summing to 12 min.", "Together these used 7.8 vCPU-hours.", "These runs were for 4 cuts of its faces together."]}}